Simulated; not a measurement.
{"formula": "Y2CrS4", "space_group": "Pca2_1", "property": "surface energy and band edges", "of": {"face": "(1 0 1)", "terminations": ["S (out of YCrS2), with S at 0.26 Å, Y (out of YS) at 0.79 Å, Cr (out of CrS) at 0.89 Å and S at 1.20 Å beneath it as cut", "S (out of CrS), with S (out of YS) at 0.22 Å, YCrS (out of YCrS2) at 1.05 Å and S at 1.38 Å beneath it as cut"]}, "method": {"name": "r²SCAN on a slab, with HSE06 for the band edges that are marked so", "program": "dft", "known_error": "We haven't tested such a face's values against measurement."}, "notes": ["The slab was started in the crystal's magnetic order, and no other was tried at the face.", "The surface stress is rough: in our test on one face of a metal, it went from 0.8 to 1.9 N/m with the mesh and the thickness.", "The moments are sizes, for each element's outermost atoms, however deep those lie. Each is within a sphere whose radius is about 0.4 of its atom's shortest bond, so a change in that bond at the face changes the value by that alone.", "The cut isn't flat, but goes round some atoms.", "The slab's two sides differ, so its energy and stress are their means, and any pair of numbers is in the order of the terminations.", "The slab's atoms weren't shaken in DFT, so any distortion that orders the orbitals at the face may have been missed. In our tests with a U on six faces whose ions have a choice of orbitals, shaking lowered two surface energies, by 12 and 23%.", "The slab is bare and stoichiometric. A learned potential (PET-OMat) chose its cut and starting positions, from which r²SCAN relaxed it, with its middle held. A reconstruction may have been missed.", "The remaining notes are on the crystal's structure and ground state.", "r²SCAN can choose the wrong magnetic order, or give one to a crystal that really has none.", "r²SCAN puts the magnetic metals Cr, Fe and Co too low in energy beside many of their compounds, so this crystal's energy above the hull may be too high."], "caution": "Some of these results are doubtful; see the notes after them.", "structure": {"cell": {"a": 12.625, "b": 7.542, "c": 12.552}, "sites": [["Y", "4a", 0.1083, 0.112, 0], ["Y", "4a", 0.1277, 0.6136, 0.3606], ["Y", "4a", 0.1359, 0.3628, 0.6917], ["Y", "4a", 0.135, 0.863, 0.6953], ["Cr", "4a", 0.1113, 0.6124, 0.9922], ["Cr", "4a", 0.127, 0.1148, 0.3643], ["S", "4a", 0.0083, 0.1145, 0.8078], ["S", "4a", 0.0265, 0.6129, 0.5548], ["S", "4a", 0.0288, 0.6155, 0.8173], ["S", "4a", 0.0524, 0.1149, 0.5466], ["S", "4a", 0.2086, 0.1115, 0.189], ["S", "4a", 0.2108, 0.6137, 0.1623], ["S", "4a", 0.2251, 0.8505, 0.9157], ["S", "4a", 0.2408, 0.3476, 0.9084]], "relaxed_in": "r²SCAN", "starting_structure": "a calculated one from the Materials Project", "slab": {"atoms": 168, "thickness_A": 26.7, "surface_cell": {"a": 7.54, "b": 17.8, "gamma": 90.0}}}, "values": {"mean_surface_energy_J_per_m2": 0.77, "ionisation_energy_eV": null, "electron_affinity_eV": null, "mean_tensile_surface_stress_averaged_over_directions_N_per_m": 0.8, "outer_atoms_move_out_from_slab_middle_A": [{"S": 0.01}, {"S": -0.08}], "moment_within_spheres_of_topmost_atoms_μB": [{"Cr": 3.36}, {"Cr": 3.28}], "their_moment_within_spheres_in_the_crystal_μB": [{"Cr": 3.42}, {"Cr": 3.4}]}, "ground_state": {"method": "r²SCAN", "program": "dft", "energy_above_hull_meV_per_atom": 28, "magnetic_order": "antiferromagnetic"}, "notes_on_the_results": {"notes": ["Once relaxed, the slab seems to have an electric field inside, which tilts its levels from one face to the other. So its levels are unreliable, and aren't given as values.", "The slab has no gap. That may be because its faces have states of their own or charge passes between them, but also because its d or f electrons have filled other orbitals than in the crystal, so all its values are doubtful.", "The surface stress isn't converged with thickness: a thinner slab gives 1.1 N/m.", "The cut breaks 7.4 Y–S (2.68 to 3.03 Å) and 5.2 Cr–S (2.43 to 2.89 Å) bonds per nm², besides 0.7 Cr–S (2.99 Å) contacts, for the two new faces together.", "The remaining notes are on the crystal's structure and ground state.", "Without a U, the gap in r²SCAN of a compound with moments on an open d shell can be several times too narrow."]}, "run_times": {"this_property": ["The learned potential PET-OMat, first guess at the structure, which DFT may not use (56 atoms): 10 s on 4 vCPUs (AMD EPYC).", "The learned potential PET-OMat, screening and relaxations of candidate slabs, 7 runs: from 9 s (at most 96 atoms) to 11 min (at most 200 atoms, 11 faces) on 16 vCPUs (AMD EPYC), summing to 20 min.", "r²SCAN relaxation in a fixed cell, 5 runs (spin-polarised, cell with vacuum): from 1.9 min (56 atoms, 6 k-points, 7 steps) to 7.0 min (168 atoms, 4 k-points, 6 steps) on 16 vCPUs (AMD EPYC), summing to 23 min.", "r²SCAN relaxation in a fixed cell, 2 runs (15 k-points, spin-polarised, cell with vacuum): 6.8 min (112 atoms, 5 steps) and 22 min (168 atoms, 8 steps) on 32 vCPUs (AMD EPYC).", "r²SCAN single point, 16 runs (spin-polarised): from 51 s (56 atoms, 6 k-points, cell with vacuum) to 9.5 min (168 atoms, 8 k-points, cell with vacuum) on 16 vCPUs (AMD EPYC), summing to 68 min.", "r²SCAN single point, 5 runs (spin-polarised, cell with vacuum): from 9.0 min (112 atoms, 40 k-points) to 29 min (168 atoms, 32 k-points) on 32 vCPUs, summing to 79 min.", "r²SCAN single point with band energies, 4 runs (spin-polarised): from 43 s (56 atoms, 12 k-points, bands at 1 k-point) to 18 min (168 atoms, 9 k-points, bands at 12 k-points, cell with vacuum) on 16 vCPUs (AMD EPYC), summing to 26 min.", "HSE06 single point with band energies (56 atoms, 4 k-points, bands at 1 k-point, spin-polarised): 93 s on 32 vCPUs (AMD EPYC).", "HSE06 single point, 2 runs (112 atoms, spin-polarised, cell with vacuum): 18 min (4 k-points) and 32 min (6 k-points) on 32 vCPUs (Intel Xeon).", "HSE06 single point (56 atoms, 6 k-points, spin-polarised, cell with vacuum): 8.9 min on 16 vCPUs (AMD EPYC).", "Together these used 124 vCPU-hours.", "These runs were for 5 cuts of its faces together."]}}